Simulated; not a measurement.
{"formula": "Nb2Co5Ir", "space_group": "Amm2", "property": "magnetic ground state among collinear orders", "method": {"name": "r²SCAN", "program": "dft", "known_error": "On metals of V to Ni other than oxides and halides in our tests, it told rightly whether a magnet has a net moment or is an antiferromagnet in 82 of 96, made strong magnets' net moments 14% too large on average, and gave moments to 13 of 22 that have no magnetic order. Its competing phases and elements may have used any of our builds. Put on one zero, their energies agreed within 0.13 meV per atom in nine of ten, but about one magnetic run in fifty ended in another state."}, "notes": ["The moments are spins alone, and a site's is that within a sphere whose radius is about 0.4 of its atom's shortest bond.", "A label such as Nb1 counts that element's sites, in the structure's order.", "The values with spin–orbit coupling rest on a further run, with no atom moved and the spins started along c. All the others leave it out.", "r²SCAN puts the magnetic metals Cr, Fe and Co too low in energy beside many of their compounds, so one that has been made can seem unstable, most of all where that element is among its competing phases.", "Plain r²SCAN's moments in the antiferromagnetic metals that we tested were about right where the measured ones are large, but 1 to 2 μB too high where those are about 2 μB or less. Plain r²SCAN also gives moments, small or large, to many metals that have no magnetic order."], "caution": "Some of these results are doubtful; see the notes after them.", "structure": {"cell": {"a": 4.229, "b": 5.284, "c": 9.06}, "sites": [["Nb", "2a", 0, 0, 0], ["Nb", "2b", 0.5, 0, 0.3298], ["Co", "2a", 0, 0, 0.5031], ["Co", "4d", 0, 0.2445, 0.7397], ["Co", "4e", 0.5, 0.2391, 0.5788], ["Ir", "2b", 0.5, 0, 0.8199]], "relaxed_in": "r²SCAN", "starting_structure": "a calculated one from the Open Quantum Materials Database"}, "values": {"magnetic_order": "antiferromagnetic", "kind_of_order_is_decided_in_this_method": true, "net_moment_μB_per_formula_unit": 0.0, "site_moments_μB": {"Nb1": [0.07, -0.07], "Nb2": [0.04, -0.04], "Co1": [1.35, -1.35], "Co2": [1.34, -1.34], "Co3": [1.04, -1.04, 0.99, -0.99]}, "with_spin_orbit": {"sizes_of_spin_moments_μB": {"Co": {"from": 1.0, "to": 1.35}}}, "without_it_on_the_same_k_points": {"sizes_of_spin_moments_μB": {"Co": {"from": 0.99, "to": 1.35}}}, "list_of_orders": [{"order": "the ground state's order (spins opposed in half of the Co1–Co2 pairs at 2.49 Å, none of the Co3–Co3 pairs at 2.51 Å, none of the Co2–Co2 pairs at 2.72 Å and all of the Co1–Co2 pairs at 2.74 Å)", "energy_meV_per_magnetic_atom": -6.1}, {"order": "spins opposed in none of the Co1–Co2 pairs at 2.49 Å, none of the Co3–Co3 pairs at 2.51 Å, none of the Co2–Co2 pairs at 2.72 Å and all of the Co1–Co2 pairs at 2.74 Å", "energy_meV_per_magnetic_atom": -1.7}, {"order": "spins opposed in none of the Co1–Co2 pairs at 2.49 Å, none of the Co3–Co3 pairs at 2.51 Å, all of the Co2–Co2 pairs at 2.72 Å and half of the Co1–Co2 pairs at 2.74 Å", "energy_meV_per_magnetic_atom": -0.8}, {"order": "parallel spins", "energy_meV_per_magnetic_atom": 0}, {"order": "spins opposed in all of the Co1–Co2 pairs at 2.49 Å, none of the Co3–Co3 pairs at 2.51 Å, none of the Co2–Co2 pairs at 2.72 Å and none of the Co1–Co2 pairs at 2.74 Å (0.6 to 1.3 μB on Co)", "energy_meV_per_magnetic_atom": 12.7}]}, "ground_state": {"method": "r²SCAN", "program": "dft", "energy_above_hull_meV_per_atom": 55}, "notes_on_the_results": {"notes": ["By their coarse meshes of k-points, the list's energies can be several meV off.", "Spins are opposed in half of the Co1–Co2 pairs at 2.50 Å and in none of the Co3–Co3 pairs at 2.53 Å.", "This is the lowest state found from 26 collinear starts. The list's distances and energies, per Co, are from rougher runs with fewer k-points, on the structure relaxed from parallel spins. With the two compared states relaxed and with the full k-points, this state lies 10.6 meV per Co below parallel spins. The list leaves out further states, from +0.9 up.", "By our own fit to the orders' energies, the couplings compete. So a non-collinear order, which this search leaves out, may be lower.", "In its magnetic order, a distortion strains the crystal by up to 0.5% and shifts atoms by up to 0.03 Å, which is averaged out in the structure that is given."]}}